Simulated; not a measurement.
{"formula": "CrNbMoO6", "space_group": "C2/c", "property": "magnetic ordering temperature, exchange couplings and magnons", "method": {"name": "r²SCAN+U (U = 1 eV on Cr and 2.7 eV on Mo) fit to collinear orders' energies, with a classical Monte Carlo", "program": "The DFT code and UppASD 6.0.2", "known_error": "On oxides and fluorides with a U it was mostly too low, and came within a quarter of the measured ordering temperature for 7 of 9 in our first test but only 1 of 11 in a second, where it gave 0.1 to 2 times the measured one, and it was far too high for a ferromagnetic iodide."}, "notes": ["These values belong to the calculated collinear order, which may well not be the real one, and another order would have others.", "The couplings are from the energies of collinear orders, with the relaxed crystal held. 23 runs were made, in cells of up to 72 atoms. The k-meshes have 27 to 54 points.", "The Curie–Weiss temperature is much rougher than an ordering temperature, and can have the wrong sign where couplings compete.", "A coupling's neighbours are the number of such pairs that an atom of its first site has, on average.", "With a U the couplings and magnons may still be too strong. Classical spins order too low, which can hide that in the temperature.", "The remaining notes are on the crystal's structure and ground state.", "The gap in r²SCAN+U may be too narrow, but a U on Mo or W can also open a gap in a crystal that is really a metal.", "r²SCAN+U can choose the wrong magnetic order, or give one to a crystal that really has none.", "With a U, an order of the d orbitals can distort a crystal far more than it really does."], "caution": "Some of these results are doubtful; see the notes after them.", "values": {"curie_temperature_K": null, "mean_field_temperature_K": 108, "curie_weiss_temperature_K": 88, "model_keeps_the_order": null, "magnon_bandwidth_meV": null, "mean_spins_with_what_they_induce_μB": {"Cr": 3.0, "Mo": 2.0}, "chief_couplings": [{"pair": "Cr–Mo", "distance_Å": 3.65, "neighbours": 2, "J_meV": 10.5}, {"pair": "Cr–Mo", "distance_Å": 3.65, "neighbours": 2, "J_meV": 3.2}, {"pair": "Cr–Mo", "distance_Å": 3.71, "neighbours": 2, "J_meV": 0.33}, {"pair": "Cr–Mo", "distance_Å": 6.21, "neighbours": 2, "J_meV": -0.8}, {"pair": "Cr–Mo", "distance_Å": 6.21, "neighbours": 2, "J_meV": 0.21}, {"pair": "Mo–Mo", "distance_Å": 4.5, "neighbours": 2, "J_meV": 2.6}, {"pair": "Mo–Mo", "distance_Å": 5.02, "neighbours": 2, "J_meV": 0.39}, {"pair": "Mo–Mo", "distance_Å": 5.02, "neighbours": 2, "J_meV": 0.38}, {"pair": "Cr–Cr", "distance_Å": 5.02, "neighbours": 4, "J_meV": -1.1}, {"pair": "Cr–Cr", "distance_Å": 5.31, "neighbours": 2, "J_meV": -0.9}]}, "structure": {"cell": {"a": 5.061, "b": 8.661, "c": 8.996, "beta": 91.12}, "sites": [["Cr", "4e", 0, 0.3322, 0.25], ["Nb", "4e", 0, 0.6622, 0.25], ["Mo", "4a", 0, 0, 0], ["O", "8f", 0.1603, 0.4975, 0.6308], ["O", "8f", 0.1623, 0.1644, 0.6323], ["O", "8f", 0.1636, 0.1686, 0.1294]], "relaxed_in": "r²SCAN+U (U = 1 eV on Cr and 2.7 eV on Mo)", "starting_structure": "a calculated one from the Alexandria database"}, "ground_state": {"method": "r²SCAN+U", "program": "dft", "energy_above_hull_meV_per_atom": 68, "magnetic_order": "ferromagnetic"}, "notes_on_the_results": {"notes": ["They are fitted to E = −Σ J e·e over pairs of unit vectors, so a positive J favours parallel spins. There are 16 couplings, out to 6.7 Å, which take in those of longer bonds. Of the couplings, 6 are too small to tell from none, and taken as none. The fit has no separate term for one bond within that reach, at 6.28 Å, so its coupling is either missing or taken in by others. The fit misses the energies by 0.13 meV per spin, where those energies span 27 meV per spin.", "All of one atom's couplings add up to: Cr +20.7, Mo +33.7 meV.", "Cooled in UppASD, the model ends in a spiral with a period of about 20 Å, 0.08 meV per spin below this order. That gain is 0.6% of the cooled state's energy. In that state the Cr–Mo pairs at 3.65 Å that are parallel in this order have a mean cosine of +0.86, and the Cr–Mo pairs at 6.21 Å that are parallel in this order have a mean cosine of +0.50. The gain is under twice what the fit misses its own energies by, so it doesn't show which state is really lower.", "In a classical Monte Carlo (UppASD) the cooled state orders at 44 K, against 108 K in mean field. Since that state isn't the collinear order that was calculated, only the mean-field figure, which is nearly the same for both, is given as a value.", "With the same couplings, quantum spins that all had one S would have mean-field and Curie–Weiss temperatures (S + 1)/S times as large as these classical ones. But the model's moments differ in size, and if the real spins do too, no such factor holds.", "The remaining notes are on the crystal's structure and ground state.", "The crystal's relaxation began in space group P-31c with 18 atoms in the primitive cell, and didn't keep that symmetry.", "The gap depends on the magnetic order: on the k-points of the final runs in r²SCAN+U, an order with opposed spins at +2.7 meV per Cr or Mo atom has a gap about 0.4 eV wider than the given order's."]}, "run_times": {"this_property": ["r²SCAN+U single point, 23 runs (spin-polarised): from 21 s (36 atoms, 54 k-points) to 2.1 min (72 atoms, 3×3×3 k-mesh) on 16 vCPUs (AMD EPYC), summing to 22 min.", "UppASD, classical Heisenberg Monte Carlo temperature scan with the model's ground state (8 spins and 64 couplings per cell, supercells of some thousands of spins): 48 s on 16 vCPUs (AMD EPYC).", "Together these used 6.2 vCPU-hours."]}}